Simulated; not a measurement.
{"formula": "NaNO2", "space_group": "Imm2", "property": "the elastic constants, and the bulk, shear and Young's moduli", "method": {"name": "small strains, starting from the crystal as relaxed in rev-vdW-DF2", "program": "VASP 6.6.1", "run_in": "rev-vdW-DF2", "as_run": ["VASP strained the relaxed crystal, in rev-vdW-DF2."], "by_quantity": ["bulk modulus: rev-vdW-DF2, Hill's mean"], "in_general": "The cell is strained slightly along each independent direction, its atoms are relaxed, and the elastic constants are read from the stresses, in the ground state's own method and magnetic order. The moduli are Hill's means for a dense polycrystal at 0 K. They say how a perfect crystal gives at first, and nothing of when it yields or breaks. Our DFT code, VASP or ABINIT gives the forces and stresses, and our own scripts fit the constants to them. Outside our DFT code they also relax the atoms, and they correct VASP's stress for its cutoff."}, "notes": ["VASP strained the relaxed crystal, in rev-vdW-DF2."], "caution": "Some of these results are doubtful; see the notes after them.", "values": {"bulk_modulus_in_GPa": 28, "shear_modulus_in_GPa": 12, "Young's_modulus_in_GPa": 32}, "structure": {"cell": {"a": 3.523, "b": 5.434, "c": 5.547}, "sites": [["Na", "2a", 0, 0, 0], ["N", "2a", 0, 0, 0.4625], ["O", "4d", 0, 0.196, 0.5864]], "relaxed_in": "rev-vdW-DF2", "starting_structure": "a measured one from the Crystallography Open Database"}, "notes_on_the_results": {"notes": ["Elastic constants in GPa (atoms relaxed under strains of about 1%, x along a and y in the plane of a and b): C₁₁ = 34.2, C₁₂ = 21.8, C₁₃ = 10.7, C₂₂ = 72.5, C₂₃ = 13.9, C₃₃ = 67.1, C₄₄ = 13.5, C₅₅ = 5.0, C₆₆ = 9.3.", "A polycrystal, by Hill's mean: bulk modulus 28.0 GPa, shear modulus 12.1 GPa, Young's modulus 31.6 GPa, Poisson's ratio 0.31. The crystal is so anisotropic that the mean is only a rough guide, since Reuss's and Voigt's bounds put the shear modulus between 10.1 and 14.0 GPa."]}, "run_times": {"this_calculation": ["The learned potential PET-OMat, finite-difference Hessian to precondition DFT's relaxation, 7 runs (4 atoms): 8 to 9 s each on 4 vCPUs (AMD EPYC), summing to 58 s.", "VASP, rev-vdW-DF2 relaxation in a fixed cell for the elastic constants, 7 runs (4 atoms, 384 k-points): from 16 s (1 step) to 1.8 min (4 steps) on 16 vCPUs, summing to 7.3 min.", "Together these used 2.0 vCPU-hours."]}}